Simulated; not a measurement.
{"material": "HfO2 with Lu on 6.25% of the cation sites and Nb on 6.25% of the cation sites, stress-free", "wanted": "its permittivity, stiffness and piezoelectric constants", "series": ["Fluorite oxides with 2 Lu on cation sites and 2 Nb on cation sites, in a cell of 32 formula units, stress-free: the host changes", "HfO2 with 2 X on cation sites and 2 Nb on cation sites, in a cell of 32 formula units, stress-free: the element X changes", "HfO2 with n Lu on cation sites and n Nb on cation sites, in a cell of 32 formula units, stress-free: the number n changes"], "method": "Plane-wave PAW DFT in our DFT code, at 0 K, in a neutral periodic cell of 32 formula units, Hf28Lu2Nb2O64, with a smooth cutoff centred at 570 eV (510 in HSE06). Structures were searched with the learned potential PET-MAD, and relaxed on the forces of r²SCAN+rVV10. The cations are in one fixed quasi-random arrangement. The search for the tetragonal phase leans against forms in which Hf and Zr lose their eighth bond, so such a form can lie lower. The cell's edges are relaxed and its angles held, but for the monoclinic one. Values in r²SCAN, PBEsol, LDA and HSE06 are each relaxed again in that functional, on its own lattice. Gaps are between the last filled and the first empty level on four k-points that include Γ, after a search for lower electronic states. Optical permittivities and Born charges are by perturbation theory, on k-points that our DFT code refines. The ions' harmonic response, the stiffness and the Berry phases are by finite differences on the k-point (¼, ¼, ¼), and in HSE06 on those four points.", "definitions": "Permittivities are relative and at fixed strain, stiffnesses are at fixed field, and piezoelectric constants are the proper ones. All are those of one domain, with no part from moving walls, hopping defects or a change of phase. Axes 1, 2 and 3 are x, y and z, which lie along or near each cell's a, b and c. In the polar phase a is the long axis, and c points along the polarisation as counted from the fluorite structure. The tetragonal phase has a cell like the fluorite's, and its fourfold axis is that of its largest shift, which is usually a. d33f is along c, with the plane across it clamped. A mean is a third of the trace. The effective polar frequency is that at which one vibration with all the Born charges' strength would give the ions' part of the permittivity. The shifts are means along axis 3, for a field or a strain along it, and linearity is tested only there. Coordinations are Hoppe's effective ones.", "known_errors": ["Mean errors of r²SCAN+rVV10 against measurements at room temperature, with marks that were set beforehand: monoclinic and polar fluorites' static permittivity, 17% on 4 values (mark 25%); bulk yttria-stabilised zirconia's static permittivity, 21% on 4 values (mark 20%) and 44% on 1 change with doping, which misses; doped tetragonal and cubic films' static permittivity, 41% on 6 values (mark 25%), which misses; yttria-stabilised zirconia's optical permittivity, 9% on 1 value (mark 10%).", "For HfO2 and its alloys alone, the sizes were off by these amounts: static permittivity −31 to +145% (8 values).", "For ZrO2 and its alloys alone, the sizes were off by these amounts: static permittivity −11 to +27% (6 values); optical permittivity +9% (1 value).", "Laboratories differ by up to about half on these permittivities. Stiffnesses, piezoelectric constants, strained films and uncompensated vacancies weren't checked against measurements.", "Against denser k-meshes, in one or two doped cells, the semilocal permittivities, stiffnesses and e33 moved by 0.2% at most, and the shears' e by under 2%, but the one k-point splits tetragonal HfO2's two equal principal values by up to 6%.", "In 16 polar cells VASP, along our DFT code's patterns of shifts, differed on average by 2.9% in the ions' part of ε33, 3.7% in e33 and 0.6% in C33.", "In 3 doped hafnias, the standard deviation between two or three quasi-random arrangements was 0 to 2% in the monoclinic phase's mean static permittivity, 1 to 5% in the polar one's, 18 to 39% in the tetragonal one's and 7 to 43% in e33.", "In 5 doped zirconias, the standard deviation between two or three quasi-random arrangements was 0 to 1% in the monoclinic phase's mean static permittivity, 1 to 10% in the polar one's, 2 to 7% in the tetragonal one's and 3 to 32% in e33."], "doubts": ["Some of these results are doubtful; see the notes after them."], "phases": {"polar orthorhombic (Pca2₁)": {"mean_static_permittivity": {"r²SCAN+rVV10": 21.9, "r²SCAN": 22.7, "PBEsol": 23.3, "LDA": 21.9, "HSE06": 21.9}, "static_permittivity_11_22_33": {"r²SCAN+rVV10": [19.6, 23.9, 22.2], "r²SCAN": [20.0, 24.9, 23.1], "PBEsol": [20.8, 25.9, 23.1], "LDA": [19.8, 24.4, 21.6], "HSE06": [19.2, 24.0, 22.6]}, "mean_optical_permittivity": {"r²SCAN+rVV10": 4.82, "r²SCAN": 4.8, "PBEsol": 5.24, "LDA": 5.27, "HSE06": 4.48}, "e33_C_per_m2": {"r²SCAN+rVV10": -1.4, "r²SCAN": -1.29, "PBEsol": -1.33, "LDA": -1.46, "HSE06": -1.31}, "e31_C_per_m2": {"r²SCAN+rVV10": -1.7, "r²SCAN": -2.01, "PBEsol": -1.66, "LDA": -1.34, "HSE06": -2.08}, "e32_C_per_m2": {"r²SCAN+rVV10": -1.49, "r²SCAN": -1.52, "PBEsol": -1.44, "LDA": -1.38, "HSE06": -1.49}, "e15_C_per_m2": {"r²SCAN+rVV10": -0.25, "r²SCAN": -0.31, "PBEsol": -0.24, "LDA": -0.17, "HSE06": -0.34}, "e24_C_per_m2": {"r²SCAN+rVV10": 0.68, "r²SCAN": 0.68, "PBEsol": 0.73, "LDA": 0.74, "HSE06": 0.59}, "d33_pm_per_V": {"r²SCAN+rVV10": -2.0, "r²SCAN": -1.5, "PBEsol": -1.9, "LDA": -2.5, "HSE06": -1.6}, "d31_pm_per_V": {"r²SCAN+rVV10": -3.0, "r²SCAN": -4.4, "PBEsol": -3.1, "LDA": -1.7, "HSE06": -4.8}, "d32_pm_per_V": {"r²SCAN+rVV10": -1.9, "r²SCAN": -1.8, "PBEsol": -1.9, "LDA": -1.8, "HSE06": -1.5}, "d15_pm_per_V": {"r²SCAN+rVV10": -2.5, "r²SCAN": -3.5, "PBEsol": -2.7, "LDA": -1.7, "HSE06": -3.8}, "d24_pm_per_V": {"r²SCAN+rVV10": 7.2, "r²SCAN": 7.3, "PBEsol": 8.2, "LDA": 8.0, "HSE06": 6.2}, "d33f_pm_per_V": {"r²SCAN+rVV10": -3.54, "r²SCAN": -3.24, "PBEsol": -3.52, "LDA": -3.72, "HSE06": -3.25}, "C11_C22_C33_GPa": {"r²SCAN+rVV10": [396, 409, 397], "r²SCAN": [368, 406, 399], "PBEsol": [378, 390, 380], "LDA": [420, 410, 393], "HSE06": [358, 411, 404]}, "C23_C13_C12_GPa": {"r²SCAN+rVV10": [132, 116, 152], "r²SCAN": [130, 106, 139], "PBEsol": [129, 115, 147], "LDA": [138, 133, 169], "HSE06": [130, 101, 135]}, "C44_C55_C66_GPa": {"r²SCAN+rVV10": [95, 96, 137], "r²SCAN": [93, 89, 132], "PBEsol": [88, 89, 129], "LDA": [93, 99, 140], "HSE06": [96, 87, 130]}, "Hill_bulk_and_shear_moduli_GPa": {"r²SCAN+rVV10": [222, 117], "r²SCAN": [213, 114], "PBEsol": [214, 110], "LDA": [233, 117], "HSE06": [211, 114]}, "gap_eV": {"r²SCAN+rVV10": 3.53, "r²SCAN": 3.54, "PBEsol": 3.12, "LDA": 3.14, "HSE06": 4.76}, "lattice_constants_A": {"r²SCAN+rVV10": [5.235, 5.023, 5.049], "r²SCAN": [5.252, 5.034, 5.065], "PBEsol": [5.232, 5.021, 5.047], "LDA": [5.184, 4.981, 5.002], "HSE06": [5.25, 5.038, 5.067]}, "what_explains_them_in_r²SCAN+rVV10": {"volume_per_cation_site_A3": 33.19, "density_g_per_cm3": 10.254, "by_element": {"Lu": {"coordination": 6.8, "bond_A": 2.224, "bader_charge_e": 2.22, "mean_born_charge_e": 3.91, "shift_against_O_pm_per_MV_per_cm": 0.72, "shift_against_O_pm_per_percent_of_strain": -1.36}, "Hf": {"coordination": 6.8, "bond_A": 2.131, "bader_charge_e": 2.73, "mean_born_charge_e": 5.23, "shift_against_O_pm_per_MV_per_cm": 0.69, "shift_against_O_pm_per_percent_of_strain": -1.02}, "Nb": {"coordination": 6.5, "bond_A": 2.045, "bader_charge_e": 2.88, "mean_born_charge_e": 6.17, "shift_against_O_pm_per_MV_per_cm": 0.72, "shift_against_O_pm_per_percent_of_strain": -0.95}, "O": {"coordination": 3.4, "bond_A": 2.127, "bader_charge_e": -1.35, "mean_born_charge_e": -2.6}}, "largest_shear_stress_that_the_held_shape_leaves_GPa": 0.3, "anions'_mean_polar_shift_A": 0.287, "effective_polar_frequency_per_cm": 307, "ions'_part_of_the_permittivity_33": {"linear": 17.5, "between fields of ±1 MV/cm": 17.4}, "with_the_ions_clamped": {"e33_C_per_m2": 0.63, "C33_GPa": 449}, "ions'_part_of_e33_C_per_m2": {"linear": -2.03, "between strains of ±0.5%": -2.03}}}, "tetragonal (P4₂/nmc)": {"mean_static_permittivity": {"r²SCAN+rVV10": 50.8, "r²SCAN": 67.5, "PBEsol": 46.5, "LDA": 46.9, "HSE06": 42.1}, "static_permittivity's_principal_values": {"r²SCAN+rVV10": [20.0, 62.0, 70.5], "r²SCAN": [21.3, 52.6, 128.7], "PBEsol": [22.0, 55.8, 61.7], "LDA": [20.6, 52.9, 67.1], "HSE06": [20.9, 45.1, 60.3]}, "mean_optical_permittivity": {"r²SCAN+rVV10": 4.8, "r²SCAN": 4.77, "PBEsol": 5.22, "LDA": 5.29, "HSE06": 4.47}, "gap_eV": {"r²SCAN+rVV10": 3.7, "r²SCAN": 3.78, "PBEsol": 3.37, "LDA": 3.0, "HSE06": 5.05}, "lattice_constants_A": {"r²SCAN+rVV10": [5.182, 5.069, 5.058], "r²SCAN": [5.207, 5.083, 5.074], "PBEsol": [5.173, 5.07, 5.06], "LDA": [5.097, 5.023, 5.006], "HSE06": [5.197, 5.086, 5.075]}, "share_of_Hf_and_Zr_with_eight_bonds_of_those_that_vacancies_allow": {"r²SCAN+rVV10": 0.71, "r²SCAN": 0.61, "PBEsol": 0.64, "LDA": 1.0, "HSE06": 0.64}, "no_value": {"r²SCAN+rVV10": "It's unstable against some strain, so nothing that rests on its stiffness is given."}, "what_explains_them_in_r²SCAN+rVV10": {"volume_per_cation_site_A3": 33.21, "density_g_per_cm3": 10.245, "by_element": {"Lu": {"coordination": 7.4, "bond_A": 2.271, "bader_charge_e": 2.24, "mean_born_charge_e": 3.95, "shift_against_O_pm_per_MV_per_cm": 2.93}, "Hf": {"coordination": 6.6, "bond_A": 2.134, "bader_charge_e": 2.74, "mean_born_charge_e": 5.29, "shift_against_O_pm_per_MV_per_cm": 2.52}, "Nb": {"coordination": 4.5, "bond_A": 1.928, "bader_charge_e": 2.84, "mean_born_charge_e": 6.01, "shift_against_O_pm_per_MV_per_cm": 2.43}, "O": {"coordination": 3.2, "bond_A": 2.125, "bader_charge_e": -1.36, "mean_born_charge_e": -2.62}}, "largest_shear_stress_that_the_held_shape_leaves_GPa": 0.5, "anions'_mean_tetragonal_shift_along_a_b_c_A": [0.27, 0.08, 0.02], "effective_polar_frequency_per_cm": 187, "ions'_part_of_the_permittivity_33": {"linear": 64.3, "between fields of ±1 MV/cm": 60.8}}}, "monoclinic (P2₁/c)": {"mean_static_permittivity": {"r²SCAN+rVV10": 18.2, "r²SCAN": 18.5, "PBEsol": 19.1, "LDA": 18.2, "HSE06": 17.9}, "static_permittivity's_principal_values": {"r²SCAN+rVV10": [14.7, 19.1, 20.7], "r²SCAN": [15.1, 19.4, 21.2], "PBEsol": [15.5, 19.9, 22.0], "LDA": [14.7, 19.0, 21.0], "HSE06": [14.8, 18.6, 20.4]}, "mean_optical_permittivity": {"r²SCAN+rVV10": 4.68, "r²SCAN": 4.64, "PBEsol": 5.06, "LDA": 5.09, "HSE06": 4.33}, "Hill_bulk_and_shear_moduli_GPa": {"r²SCAN+rVV10": [184, 101]}, "gap_eV": {"r²SCAN+rVV10": 3.46, "r²SCAN": 3.43, "PBEsol": 3.03, "LDA": 3.06, "HSE06": 4.62}, "lattice_constants_A": {"r²SCAN+rVV10": [5.261, 5.092, 5.189], "r²SCAN": [5.298, 5.116, 5.186], "PBEsol": [5.274, 5.1, 5.179], "LDA": [5.214, 5.05, 5.146], "HSE06": [5.307, 5.129, 5.177]}, "what_explains_them_in_r²SCAN+rVV10": {"angles_deg": [90.0, 90.0, 99.2], "volume_per_cation_site_A3": 34.3, "density_g_per_cm3": 9.921, "by_element": {"Lu": {"coordination": 6.7, "bond_A": 2.214, "bader_charge_e": 2.21, "mean_born_charge_e": 3.86, "shift_against_O_pm_per_MV_per_cm": 0.46}, "Hf": {"coordination": 6.7, "bond_A": 2.126, "bader_charge_e": 2.72, "mean_born_charge_e": 5.17, "shift_against_O_pm_per_MV_per_cm": 0.51}, "Nb": {"coordination": 6.5, "bond_A": 2.043, "bader_charge_e": 2.88, "mean_born_charge_e": 6.18, "shift_against_O_pm_per_MV_per_cm": 0.63}, "O": {"coordination": 3.4, "bond_A": 2.124, "bader_charge_e": -1.35, "mean_born_charge_e": -2.57}}, "largest_shear_stress_that_the_held_shape_leaves_GPa": 0.6, "effective_polar_frequency_per_cm": 341, "ions'_part_of_the_permittivity_33": {"linear": 14.3, "between fields of ±1 MV/cm": 14.3}}}}, "changes": {"from": "HfO2, stress-free", "the polar phase's mean static permittivity": {"r²SCAN+rVV10": 1.0, "r²SCAN": 1.1, "PBEsol": 1.0, "LDA": 0.8, "HSE06": 1.1, "methods_agree_on_the_sign": "yes"}, "the polar phase's e33, in C/m²": {"r²SCAN+rVV10": 0.0, "r²SCAN": -0.02, "PBEsol": 0.01, "LDA": 0.01, "HSE06": -0.01, "methods_agree_on_the_sign": "too close to tell"}, "the polar phase's d33 with its plane clamped, in pm/V": {"r²SCAN+rVV10": -0.12, "r²SCAN": -0.14, "PBEsol": -0.1, "LDA": -0.08, "HSE06": -0.14, "methods_agree_on_the_sign": "yes"}, "the tetragonal phase's mean static permittivity": {"r²SCAN+rVV10": -28.8, "r²SCAN": -54.6, "PBEsol": -38.9, "LDA": -9.3, "HSE06": -39.2, "methods_agree_on_the_sign": "yes"}, "the monoclinic phase's mean static permittivity": {"r²SCAN+rVV10": 0.9, "r²SCAN": 0.9, "PBEsol": 0.9, "LDA": 0.7, "HSE06": 0.9, "methods_agree_on_the_sign": "yes"}}, "r²SCAN+rVV10_structure_of_the_polar_phase": {"cell_A": [[10.469, 0.0, 0.0], [0.0, 10.046, 0.0], [0.0, 0.0, 10.097]], "fractional_positions": {"Lu": "0.9856 0.9917 0.9991; 0.4846 0.4948 0.4998", "Hf": "0.9829 0.9912 0.5000; 0.0163 0.7588 0.7491; 0.0149 0.7594 0.2502; 0.9850 0.4910 0.9997; 0.9843 0.4914 0.5002; 0.0169 0.2576 0.7475; 0.0184 0.2587 0.2494; 0.7667 0.9909 0.7517; 0.7669 0.9905 0.2496; 0.7359 0.7605 0.0034; 0.7326 0.7604 0.5021; 0.7668 0.4918 0.2483; 0.7320 0.2569 0.0020; 0.7352 0.2578 0.4988; 0.4835 0.9905 0.9991; 0.4849 0.9918 0.5027; 0.5142 0.7586 0.7480; 0.5162 0.7598 0.2496; 0.4836 0.4921 0.0006; 0.5149 0.2590 0.7499; 0.2652 0.9898 0.7503; 0.2635 0.9904 0.2474; 0.2331 0.7571 0.9983; 0.2327 0.7588 0.4987; 0.2665 0.4896 0.7498; 0.2671 0.4922 0.2505; 0.2324 0.2577 0.0007; 0.2349 0.2590 0.5007", "Nb": "0.7665 0.4907 0.7517; 0.5157 0.2593 0.2529", "O": "0.8647 0.8477 0.8710; 0.8814 0.8553 0.6245; 0.8673 0.8558 0.3762; 0.8758 0.8486 0.1290; 0.9315 0.5829 0.8120; 0.8126 0.5867 0.5763; 0.9323 0.5898 0.3202; 0.8150 0.5867 0.0668; 0.8599 0.3586 0.8714; 0.8836 0.3559 0.6252; 0.8657 0.3567 0.3748; 0.8840 0.3554 0.1233; 0.9297 0.0922 0.8098; 0.8138 0.0890 0.5664; 0.9319 0.0916 0.3200; 0.8096 0.0918 0.0733; 0.6175 0.8876 0.8753; 0.6319 0.9021 0.6257; 0.6171 0.8963 0.3754; 0.6311 0.8973 0.1247; 0.6879 0.6486 0.8152; 0.5682 0.6720 0.5719; 0.6824 0.6580 0.3224; 0.5680 0.6608 0.0681; 0.6185 0.3981 0.8730; 0.6433 0.3937 0.6301; 0.6156 0.3863 0.3682; 0.6312 0.3931 0.1255; 0.6787 0.1567 0.8257; 0.5649 0.1648 0.5676; 0.6791 0.1618 0.3149; 0.5601 0.1643 0.0758; 0.3673 0.8547 0.8750; 0.3828 0.8562 0.6257; 0.3670 0.8612 0.3746; 0.3846 0.8545 0.1238; 0.4349 0.5897 0.8193; 0.3101 0.5937 0.5744; 0.4301 0.5931 0.3102; 0.3151 0.5859 0.0656; 0.3685 0.3552 0.8778; 0.3784 0.3497 0.6282; 0.3687 0.3483 0.3695; 0.3876 0.3517 0.1282; 0.4339 0.0886 0.8178; 0.3159 0.0875 0.5656; 0.4386 0.0978 0.3138; 0.3151 0.0866 0.0662; 0.1219 0.8900 0.8702; 0.1318 0.8947 0.6235; 0.1151 0.8965 0.3740; 0.1373 0.8884 0.1278; 0.1795 0.6551 0.8206; 0.0617 0.6632 0.5662; 0.1824 0.6605 0.3193; 0.0627 0.6611 0.0671; 0.1148 0.3917 0.8752; 0.1318 0.3965 0.6246; 0.1183 0.3953 0.3758; 0.1347 0.3998 0.1248; 0.1833 0.1593 0.8196; 0.0665 0.1616 0.5677; 0.1852 0.1595 0.3194; 0.0696 0.1680 0.0742"}}, "notes_on_the_results": {"doubts": ["In r²SCAN+rVV10, r²SCAN, PBEsol and HSE06 the tetragonal cell has distorted with the cell's own period, and only 61 to 71% of the Hf and Zr that could have eight bonds keep them. That can halve its permittivity. The other methods are in a less distorted form.", "In r²SCAN+rVV10 the tetragonal cell would deform if it were wholly free, so its permittivity is only that of a held cell. The other methods weren't tested for that.", "The methods disagree widely on the tetragonal phase's mean static permittivity: from 42.1 to 67.5."]}, "run_times": ["one phase's search with PET-MAD, and its r²SCAN+rVV10 relaxations in our DFT code, 6 runs (96 atoms): 144 to 347 s each on 8 vCPUs (AMD EPYC).", "r²SCAN+rVV10 relaxations and responses to fields and strains, for 3 phases, in our DFT code (96 atoms): 3,558 s on 16 vCPUs (AMD EPYC).", "the phases relaxed again in r²SCAN, in our DFT code, with steps from PET-MAD (96 atoms): 271 s on 8 vCPUs (AMD EPYC).", "r²SCAN relaxations and responses to fields and strains, for 3 phases, in our DFT code (96 atoms): 2,822 s on 16 vCPUs (AMD EPYC).", "the phases relaxed again in PBEsol, in our DFT code, with steps from PET-MAD (96 atoms): 156 s on 8 vCPUs (AMD EPYC).", "PBEsol relaxations and responses to fields and strains, for 3 phases, in our DFT code (96 atoms): 1,847 s on 16 vCPUs (AMD EPYC).", "the phases relaxed again in LDA, in our DFT code, with steps from PET-MAD (96 atoms): 151 s on 8 vCPUs (AMD EPYC).", "LDA relaxations and responses to fields and strains, for 3 phases, in our DFT code (96 atoms): 1,724 s on 16 vCPUs (AMD EPYC).", "HSE06 relaxations and responses to fields and strains, for 3 phases, in our DFT code (96 atoms): 539 s on one H200."]}